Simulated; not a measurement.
{"formula": "La2Ga3Si", "space_group": "P-6m2", "property": "electric field gradients and quadrupole couplings", "method": {"name": "r²SCAN", "program": "dft", "known_error": "In our tests on 74 crystals, 83 quadrupole couplings of various elements lay typically 10% from the measured ones, and within 25% four times in five, though small ones can be far off."}, "notes": ["The gradients are for atoms at rest. Vzz is the tensor's principal value of largest size. A coupling is the size of eQVzz/h, for the isotope's tabulated quadrupole moment Q (Stone, IAEA, INDC(NDS)-0833, 2021). A site's number counts its element's sites in the structure's order."], "caution": "Some of these results are doubtful; see the notes after them.", "values": {"sites": {"La": {"Vzz_1e21_V_per_m2": 3.95, "asymmetry": 0.0, "isotope": "139La", "quadrupole_coupling_size_MHz": 19.7, "highest_NQR_line_MHz": 4.22}, "Ga1": {"Vzz_1e21_V_per_m2": 0.9, "asymmetry": 0.0, "Vzz_axis": "along c", "isotope": "69Ga", "quadrupole_coupling_size_MHz": 3.72, "highest_NQR_line_MHz": 1.86}, "Ga2": {"Vzz_1e21_V_per_m2": -3.11, "asymmetry": 0.0, "Vzz_axis": "along c", "isotope": "69Ga", "quadrupole_coupling_size_MHz": 12.9, "highest_NQR_line_MHz": 6.44}, "Ga3": {"Vzz_1e21_V_per_m2": 1.1, "asymmetry": 0.0, "Vzz_axis": "along c", "isotope": "69Ga", "quadrupole_coupling_size_MHz": 4.56, "highest_NQR_line_MHz": 2.28}, "Si": {"Vzz_1e21_V_per_m2": -2.79, "asymmetry": 0.0}}}, "structure": {"cell": {"a": 4.238, "c": 8.939}, "sites": [["La", "2g", 0, 0, 0.2516], ["Ga", "1c", "1/3", "2/3", 0], ["Ga", "1d", "1/3", "2/3", 0.5], ["Ga", "1e", "2/3", "1/3", 0], ["Si", "1f", "2/3", "1/3", 0.5]], "relaxed_in": "r²SCAN", "starting_structure": "a calculated one, made by putting other elements into a structure from the Materials Project or the Crystallography Open Database and relaxing it with the learned potential PET-OMat"}, "ground_state": {"method": "r²SCAN", "program": "dft", "energy_above_hull_meV_per_atom": 13, "magnetic_order": "none"}, "notes_on_the_results": {"notes": ["By Löwdin's projections, Ga1's p orbital along the axis of Vzz holds 0.85 electrons, and the two across it 0.76 each on average; Ga2's p orbital along the axis of Vzz holds 0.90 electrons, and the two across it 0.73 each on average; Ga3's p orbital along the axis of Vzz holds 0.84 electrons, and the two across it 0.76 each on average. These counts move charge from anions to cations, so they compare only between sites with like neighbours, and to about 0.03 electron. In our tests an imbalance of under 0.2 electron followed the gradient poorly.", "At La and Si, a coarser mesh of k-points may change the gradient by up to a quarter, or by 0.04 × 10²¹ V/m² where it is small.", "The remaining notes are on the crystal's structure and ground state.", "The crystal lies 13 meV per atom above another structure of this formula, one from Alexandria in space group Pmm2."]}, "run_times": {"this_property": ["r²SCAN single point with electric field gradients, 2 runs (6 atoms): 33 s (1,575 k-points) and 53 s (3,249 k-points) on 4 vCPUs (Intel Xeon).", "r²SCAN single point (6 atoms, 864 k-points): 33 s on 4 vCPUs (Intel Xeon).", "Together these used 7.9 vCPU-minutes."]}}